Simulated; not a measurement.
{"formula": "CuNi3Se8", "space_group": "C2/m", "property": "magnetic ground state among collinear orders", "method": {"name": "r²SCAN", "program": "dft", "known_error": "On metals of V to Ni other than oxides and halides in our tests, it told rightly whether a magnet has a net moment or is an antiferromagnet in 82 of 96, made strong magnets' net moments 14% too large on average, and gave moments to 13 of 22 that have no magnetic order. Its competing phases and elements may have used any of our builds. Put on one zero, their energies agreed within 0.13 meV per atom in nine of ten, but about one magnetic run in fifty ended in another state."}, "values": {"magnetic_order": "none", "kind_of_order_is_decided_in_this_method": true, "net_moment_μB_per_formula_unit": 0.0}, "structure": {"cell": {"a": 10.002, "b": 7.117, "c": 7.821, "beta": 126.18}, "sites": [["Cu", "2a", 0, 0, 0], ["Ni", "2b", 0, 0.5, 0], ["Ni", "4f", 0.25, 0.25, 0.5], ["Se", "4i", 0.0499, 0, 0.3793], ["Se", "4i", 0.4499, 0, 0.6535], ["Se", "8j", 0.1962, 0.2503, 0.1594]], "relaxed_in": "r²SCAN", "starting_structure": "a calculated one from the Alexandria database"}, "ground_state": {"method": "r²SCAN", "program": "dft", "energy_above_hull_meV_per_atom": 38}, "notes_on_the_results": {"notes": ["No lower state came from starting with parallel or opposed spins. The first, coarse run had moments, which died in the relaxation."]}}